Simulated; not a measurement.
{"material": "CuPd(110) on SrMoO₃(110) (cubic perovskite structure)", "family": "metal films on metallic oxides", "design": {"metal": "CuPd(110)", "substrate": "SrMoO3(110)"}, "interface": "CuPd(110) on SrMoO₃(110) (cubic perovskite structure)", "metal_structure": "caesium chloride", "model": "A clean film on a clean face, at 0 K. It is strained to a common cell with at least six of its atoms to a layer, and never to a smaller one or a multiple of that, even where the two lattices match, so it usually meets the face at many different sites. The work of adhesion is the work to part them, or twice the metal's surface energy if that is less. The contact angle follows from it by the Young–Dupré equation.", "method": "r²SCAN+rVV10 with PAW at 450 eV, in the DFT code. The learned potential PET-MAD searched for the face's reconstruction and the film's placing, and DFT relaxed the lowest that it found, with the ceramic's lower half held and the film's outer layers rigid. There is no dipole correction. Each material's crystal and surface energy, and an insulator's band edges, were calculated once beforehand, and aren't among this design's timed runs.", "check_against_measurements": {"summary": "No measurement of wetting was found for these crystals, so the values are unchecked. On insulating oxides and halides, the same method's changes were 0.73 J/m² off, against 0.84 for predicting none.", "properties": {}}, "warnings": ["This face is polar, so half of its outermost plane was moved to the slab's other side. A real one may be compensated otherwise.", "The film is perfectly ordered, and none of its elements is let gather at a face. Its contact angle is only formal."], "caution": "Some of these results are doubtful; see the notes after them.", "work_of_adhesion_J_per_m2": 1.76, "work_to_part_J_per_m2": 1.76, "work_to_part_before_sides_relax_J_per_m2": 2.25, "work_to_part_by_PET_MAD_J_per_m2": 1.2, "given_back_as_sides_relax_J_per_m2": {"film": 0.16, "ceramic": 0.33}, "contact_angle_degrees": 96, "metal_surface_energy_J_per_m2": 1.95, "ceramic_surface_energy_mean_of_both_faces_J_per_m2": 1.74, "first_layer_above_highest_ceramic_atom_angstrom": 1.93, "first_layer_to_nearest_ceramic_atom": {"Cu–O": {"least_angstrom": 2.05, "mean_angstrom": 2.85, "film_atoms": 6, "film_atoms_near_the_least": 1, "near_means_within_angstrom": 0.35}, "Cu–Mo": {"least_angstrom": 2.71, "mean_angstrom": 3.44, "film_atoms": 6, "film_atoms_near_the_least": 1, "near_means_within_angstrom": 0.35}, "Cu–Sr": {"least_angstrom": 3.18, "mean_angstrom": 3.53, "film_atoms": 6, "film_atoms_near_the_least": 3, "near_means_within_angstrom": 0.35}, "Pd–O": {"least_angstrom": 2.12, "mean_angstrom": 2.69, "film_atoms": 6, "film_atoms_near_the_least": 2, "near_means_within_angstrom": 0.35}, "Pd–Mo": {"least_angstrom": 2.56, "mean_angstrom": 3.27, "film_atoms": 6, "film_atoms_near_the_least": 2, "near_means_within_angstrom": 0.35}, "Pd–Sr": {"least_angstrom": 3.04, "mean_angstrom": 3.35, "film_atoms": 6, "film_atoms_near_the_least": 4, "near_means_within_angstrom": 0.35}}, "in_the_top_angstrom_of_a_cell_of_the_bare_face": "1 O", "area_angstrom2": 66.6, "film_principal_strains": [-0.0557, -0.0557], "angle_as_laid_between_film_shortest_in_plane_bond_and_face_shortest_repeat_degrees": 35.3, "k_mesh": [4, 3, 1], "crystals": ["SrMoO₃ is indexed in Pm-3m, with a = 3.961 Å, as DFT relaxed it. It started from the Materials Project's entry mp-18747, which PET-MAD relaxed first.", "CuPd is indexed in Pm-3m, with a = 2.966 Å, as DFT relaxed it. It started from the Crystallography Open Database's entry 9008813, which PET-MAD relaxed first."], "structure_relaxed_by_PET_MAD": {"cell_angstrom": [[-5.602, 3.961, 0.0], [-5.602, -7.922, 0.0], [0.0, 0.0, 27.175]], "elements": ["O", "O", "O", "Mo", "Mo", "Mo", "O", "O", "O", "Sr", "Sr", "Sr", "O", "O", "O", "O", "O", "O", "Mo", "Mo", "Mo", "O", "O", "O", "Sr", "Sr", "Sr", "O", "O", "O", "O", "O", "O", "Sr", "Sr", "Sr", "Mo", "Mo", "Mo", "O", "O", "O", "O", "O", "O", "Pd", "Pd", "Pd", "Pd", "Pd", "Pd", "Cu", "Cu", "Cu", "Cu", "Cu", "Cu", "Pd", "Pd", "Pd", "Pd", "Pd", "Pd", "Cu", "Cu", "Cu", "Cu", "Cu", "Cu", "Pd", "Pd", "Pd", "Pd", "Pd", "Pd", "Cu", "Cu", "Cu", "Cu", "Cu", "Cu", "Pd", "Pd", "Pd", "Pd", "Pd", "Pd", "Cu", "Cu", "Cu", "Cu", "Cu", "Cu"], "positions_angstrom": [[-9.576, -3.96, 5.5], [-3.975, 0.001, 5.5], [-3.975, -3.96, 5.5], [-5.446, -3.958, 6.559], [-11.047, -3.958, 6.559], [-5.446, 0.002, 6.559], [-5.625, -1.98, 6.553], [-5.625, -5.941, 6.553], [-5.625, 1.981, 6.553], [-8.319, -1.979, 6.534], [-8.319, -5.94, 6.534], [-2.717, -1.979, 6.534], [-10.04, -3.962, 8.249], [-4.439, -0.001, 8.249], [-4.439, -3.962, 8.249], [-7.156, -3.96, 7.737], [-1.554, 0.001, 7.737], [-7.156, 0.001, 7.737], [-8.402, -3.961, 9.346], [-2.801, -0.0, 9.346], [-2.801, -3.961, 9.346], [-8.402, -1.981, 9.346], [-2.801, 1.98, 9.346], [-2.801, -1.981, 9.346], [-5.602, -1.981, 9.346], [-5.602, -5.942, 9.346], [-5.602, 1.98, 9.346], [-6.786, -3.985, 10.488], [-1.146, -0.001, 10.464], [-6.79, 0.012, 10.478], [-9.634, -3.964, 10.943], [-4.049, 0.024, 10.946], [-4.032, -3.958, 10.92], [-8.434, -2.022, 12.223], [-2.898, 2.027, 12.232], [-2.771, -1.95, 12.074], [-5.608, -3.951, 12.18], [-0.069, 0.05, 12.172], [-5.652, -0.018, 12.171], [-5.62, -1.984, 12.008], [-5.526, -5.932, 12.1], [-5.635, 1.991, 12.11], [-7.182, -4.0, 13.151], [-1.711, 0.086, 13.035], [-7.315, -0.037, 13.088], [-6.656, 4.373, 15.01], [-9.467, 0.389, 14.379], [-5.518, 1.819, 14.458], [-13.24, -0.814, 15.255], [-8.48, -2.129, 15.351], [-10.213, 3.11, 14.503], [-7.957, 2.266, 15.355], [-10.848, -1.481, 15.155], [-7.04, -0.149, 15.06], [-8.966, 5.032, 15.386], [-9.898, -3.993, 14.715], [-11.695, 1.15, 15.117], [-8.785, 3.594, 17.476], [-11.394, -0.296, 17.415], [-7.624, 1.008, 17.486], [-3.978, 2.43, 17.408], [-10.49, -2.93, 17.265], [-6.539, -1.529, 17.371], [-6.35, 3.045, 17.2], [-9.025, -0.939, 17.426], [-5.365, 0.542, 16.691], [-12.862, -2.34, 17.315], [-8.098, -3.5, 17.456], [-9.901, 1.518, 16.706], [-6.764, 4.332, 19.578], [-9.565, 0.372, 19.578], [-5.83, 1.692, 19.578], [-13.299, -0.949, 19.578], [-8.631, -2.269, 19.578], [-10.498, 3.012, 19.578], [-8.164, 2.352, 19.578], [-10.965, -1.609, 19.578], [-7.231, -0.289, 19.578], [-9.098, 4.993, 19.578], [-10.032, -4.25, 19.578], [-11.899, 1.032, 19.578], [-8.631, 3.672, 21.675], [-11.432, -0.289, 21.675], [-7.698, 1.032, 21.675], [-3.963, 2.352, 21.675], [-10.498, -2.929, 21.675], [-6.764, -1.609, 21.675], [-6.297, 3.012, 21.675], [-9.098, -0.949, 21.675], [-5.364, 0.372, 21.675], [-12.832, -2.269, 21.675], [-8.164, -3.589, 21.675], [-10.032, 1.692, 21.675]]}, "structure_relaxed_by_DFT": {"cell_angstrom": [[-5.602, 3.961, 0.0], [-5.602, -7.922, 0.0], [0.0, 0.0, 27.175]], "elements": ["O", "O", "O", "Mo", "Mo", "Mo", "O", "O", "O", "Sr", "Sr", "Sr", "O", "O", "O", "O", "O", "O", "Mo", "Mo", "Mo", "O", "O", "O", "Sr", "Sr", "Sr", "O", "O", "O", "O", "O", "O", "Sr", "Sr", "Sr", "Mo", "Mo", "Mo", "O", "O", "O", "O", "O", "O", "Pd", "Pd", "Pd", "Pd", "Pd", "Pd", "Cu", "Cu", "Cu", "Cu", "Cu", "Cu", "Pd", "Pd", "Pd", "Pd", "Pd", "Pd", "Cu", "Cu", "Cu", "Cu", "Cu", "Cu", "Pd", "Pd", "Pd", "Pd", "Pd", "Pd", "Cu", "Cu", "Cu", "Cu", "Cu", "Cu", "Pd", "Pd", "Pd", "Pd", "Pd", "Pd", "Cu", "Cu", "Cu", "Cu", "Cu", "Cu"], "positions_angstrom": [[-9.576, -3.96, 5.5], [-3.975, 0.001, 5.5], [-3.975, -3.96, 5.5], [-5.446, -3.958, 6.559], [-11.047, -3.958, 6.559], [-5.446, 0.002, 6.559], [-5.625, -1.98, 6.553], [-5.625, -5.941, 6.553], [-5.625, 1.981, 6.553], [-8.319, -1.979, 6.534], [-8.319, -5.94, 6.534], [-2.717, -1.979, 6.534], [-10.04, -3.962, 8.249], [-4.439, -0.001, 8.249], [-4.439, -3.962, 8.249], [-7.156, -3.96, 7.737], [-1.554, 0.001, 7.737], [-7.156, 0.001, 7.737], [-8.402, -3.961, 9.346], [-2.801, 0.0, 9.346], [-2.801, -3.961, 9.346], [-8.402, -1.981, 9.346], [-2.801, 1.98, 9.346], [-2.801, -1.981, 9.346], [-5.602, -1.981, 9.346], [-5.602, -5.942, 9.346], [-5.602, 1.98, 9.346], [-6.792, -4.002, 10.419], [-1.156, 0.002, 10.418], [-6.788, 0.03, 10.435], [-9.615, -3.967, 10.945], [-4.033, 0.004, 10.956], [-4.014, -3.971, 10.962], [-8.371, -2.019, 12.176], [-2.888, 1.994, 12.184], [-2.773, -1.964, 12.085], [-5.544, -3.964, 12.241], [-0.006, 0.027, 12.17], [-5.618, -0.019, 12.179], [-5.638, -1.999, 11.888], [-5.435, -5.949, 12.118], [-5.531, 1.979, 12.079], [-7.195, -4.04, 13.01], [-1.663, 0.055, 12.952], [-7.273, -0.0, 13.003], [-6.818, 4.38, 14.992], [-9.65, 0.402, 14.433], [-5.772, 1.871, 14.79], [-13.345, -0.781, 15.09], [-8.633, -2.122, 15.2], [-10.402, 3.151, 14.472], [-8.215, 2.31, 15.247], [-10.997, -1.525, 15.052], [-7.208, -0.128, 15.047], [-9.112, 5.065, 15.216], [-10.038, -4.013, 14.617], [-11.833, 1.224, 15.145], [-8.715, 3.703, 17.343], [-11.493, -0.235, 17.266], [-7.732, 1.053, 17.328], [-4.047, 2.444, 17.236], [-10.576, -2.899, 17.164], [-6.788, -1.528, 17.286], [-6.377, 3.036, 17.121], [-9.176, -0.863, 17.242], [-5.402, 0.415, 16.875], [-12.913, -2.226, 17.189], [-8.219, -3.516, 17.299], [-10.065, 1.714, 16.866], [-6.813, 4.386, 19.432], [-9.614, 0.426, 19.432], [-5.879, 1.746, 19.432], [-13.348, -0.895, 19.432], [-8.68, -2.215, 19.432], [-10.547, 3.066, 19.432], [-8.213, 2.406, 19.432], [-11.014, -1.555, 19.432], [-7.28, -0.235, 19.432], [-9.147, 5.047, 19.432], [-10.08, -4.196, 19.432], [-11.948, 1.086, 19.432], [-8.68, 3.726, 21.529], [-11.481, -0.235, 21.529], [-7.746, 1.086, 21.529], [-4.012, 2.406, 21.529], [-10.547, -2.875, 21.529], [-6.813, -1.555, 21.529], [-6.346, 3.066, 21.529], [-9.147, -0.895, 21.529], [-5.412, 0.426, 21.529], [-12.881, -2.215, 21.529], [-8.213, -3.535, 21.529], [-10.08, 1.746, 21.529]]}, "notes_on_the_results": {"known_limit": "The work to part is the strained film's, while the metal's surface energy is the unstrained one. The contact angle, the cap on the work of adhesion and any interface energy therefore mix the two, and may be biased where the strain changes the film's area by over 5%, as it does in this cell. The size of that bias wasn't calculated. There is no Hubbard U, and no spin unless the metal is a magnet, so the oxide's metal ions at the cut face may be poorly described. "}, "run_times": ["search of a film's placings with PET-MAD (93 atoms): 89 s on 16 vCPUs (AMD EPYC).", "r²SCAN+rVV10 relaxation of a slab, 5 runs (45 to 93 atoms): 41 to 898 s each on 16 vCPUs (AMD EPYC)."]}